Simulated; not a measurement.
{"formula": "BaSr2CoO5", "space_group": "I4/mcm", "property": "infrared spectrum", "method": {"name": "r²SCAN+U (U = 2.3 eV on Co), from the harmonic vibrations at Γ and the Born charges, with those charges from Berry phases, and with the electronic permittivity in HSE06", "program": "dft", "known_error": "In our tests of r²SCAN on 200 measured infrared and Raman lines of 41 crystals, half of the frequencies were within 1.6% and nine in ten within 7%, soft ones worst, but no intensity was compared with a measurement; none of those tests was on a magnet."}, "notes": ["In our tests HSE06's electronic permittivity was 5% below the measured one in MnO, and 7 to 25% below PBEsol+U's in four oxides.", "By symmetry, the optical modes are 3A1g + 2B1g + 4B2g + 6Eg, seen in Raman spectra alone; 5A2u + 8Eu, seen in infrared spectra alone; and 2A1u + 3A2g + 3B1u + B2u, seen in neither.", "Only a few kinds of bond are examined in naming a mode's motion, so it may also stretch others.", "The lines are at their harmonic, transverse frequencies. Stability away from Γ wasn't calculated. Intensities are areas, averaged over directions and for a mole of the formula as it's written. A relative one has the largest as 100, and is null where symmetry forbids the line. Brackets give the direction of the field that is absorbed. Only the main shares of the kinetic energy are given.", "The remaining notes are on the crystal's structure and ground state.", "In our tests on oxides, the gap in r²SCAN with a U missed measured ones by 0.5 eV on average, and was about as often too wide as too narrow.", "r²SCAN+U can choose the wrong magnetic order, or give one to a crystal that really has none."], "caution": "Some of these results are doubtful; see the notes after them.", "values": {"infrared_active_lines": 13, "strongest_line_cm-1": 665, "its_intensity_km_per_mol": 993, "total_intensity_km_per_mol": 5395, "highest_polar_longitudinal_frequency_cm-1": 746, "lines": [{"frequency_cm-1": 70, "symmetry": "A2g", "relative_intensity": null, "raman_active": false, "kinetic_energy": "Ba 81%, Sr 19%"}, {"frequency_cm-1": 85, "symmetry": "Eg", "relative_intensity": null, "raman_active": true, "kinetic_energy": "Ba 86%"}, {"frequency_cm-1": 88, "symmetry": "B1g", "relative_intensity": null, "raman_active": true, "kinetic_energy": "Sr 100%"}, {"frequency_cm-1": 98, "symmetry": "A2u (∥ c)", "relative_intensity": 20, "raman_active": false, "kinetic_energy": "Ba 65%, O 18%"}, {"frequency_cm-1": 106, "symmetry": "Eu (⊥ c)", "relative_intensity": 0, "raman_active": false, "kinetic_energy": "Ba 60%, Sr 36%"}, {"frequency_cm-1": 112, "symmetry": "Eg", "relative_intensity": null, "raman_active": true, "kinetic_energy": "Sr 56%, Co 27%"}, {"frequency_cm-1": 126, "symmetry": "Eu (⊥ c)", "relative_intensity": 20, "raman_active": false, "kinetic_energy": "O 52%, Sr 35%"}, {"frequency_cm-1": 135, "symmetry": "B1u", "relative_intensity": null, "raman_active": false, "kinetic_energy": "Sr 100%"}, {"frequency_cm-1": 141, "symmetry": "A2g", "relative_intensity": null, "raman_active": false, "kinetic_energy": "O 61%, Sr 30%", "motion": "turns CoO₄ groups"}, {"frequency_cm-1": 144, "symmetry": "A1g", "relative_intensity": null, "raman_active": true, "kinetic_energy": "Sr 100%"}, {"frequency_cm-1": 152, "symmetry": "Eu (⊥ c)", "relative_intensity": 27, "raman_active": false, "kinetic_energy": "O 65%, Sr 29%", "motion": "turns CoO₄ groups"}, {"frequency_cm-1": 159, "symmetry": "B2u", "relative_intensity": null, "raman_active": false, "kinetic_energy": "O 100%", "motion": "turns CoO₄ groups"}, {"frequency_cm-1": 159, "symmetry": "B2g", "relative_intensity": null, "raman_active": true, "kinetic_energy": "Sr 56%, Co 30%"}, {"frequency_cm-1": 171, "symmetry": "Eu (⊥ c)", "relative_intensity": 63, "raman_active": false, "kinetic_energy": "Sr 59%, O 26%"}, {"frequency_cm-1": 171, "symmetry": "Eg", "relative_intensity": null, "raman_active": true, "kinetic_energy": "O 41%, Sr 26%, Co 26%", "motion": "shifts CoO₄ groups"}, {"frequency_cm-1": 176, "symmetry": "Eg", "relative_intensity": null, "raman_active": true, "kinetic_energy": "O 98%", "motion": "turns CoO₄ groups"}, {"frequency_cm-1": 186, "symmetry": "A2u (∥ c)", "relative_intensity": 42, "raman_active": false, "kinetic_energy": "Sr 43%, O 42%"}, {"frequency_cm-1": 195, "symmetry": "A1u", "relative_intensity": null, "raman_active": false, "kinetic_energy": "O 100%"}, {"frequency_cm-1": 205, "symmetry": "A2g", "relative_intensity": null, "raman_active": false, "kinetic_energy": "Sr 50%, O 39%"}, {"frequency_cm-1": 207, "symmetry": "A2u (∥ c)", "relative_intensity": 71, "raman_active": false, "kinetic_energy": "O 85%"}, {"frequency_cm-1": 215, "symmetry": "B2g", "relative_intensity": null, "raman_active": true, "kinetic_energy": "Sr 40%, O 35%, Co 25%", "motion": "shifts CoO₄ groups"}, {"frequency_cm-1": 248, "symmetry": "B1g", "relative_intensity": null, "raman_active": true, "kinetic_energy": "O 100%", "motion": "bends CoO₄ groups"}, {"frequency_cm-1": 263, "symmetry": "Eu (⊥ c)", "relative_intensity": 28, "raman_active": false, "kinetic_energy": "O 67%, Co 32%", "motion": "bends CoO₄ groups"}, {"frequency_cm-1": 273, "symmetry": "B1u", "relative_intensity": null, "raman_active": false, "kinetic_energy": "O 100%", "motion": "bends CoO₄ groups"}, {"frequency_cm-1": 274, "symmetry": "Eu (⊥ c)", "relative_intensity": 70, "raman_active": false, "kinetic_energy": "O 98%"}, {"frequency_cm-1": 304, "symmetry": "Eg", "relative_intensity": null, "raman_active": true, "kinetic_energy": "O 71%, Co 24%", "motion": "bends CoO₄ groups"}, {"frequency_cm-1": 326, "symmetry": "A2u (∥ c)", "relative_intensity": 3, "raman_active": false, "kinetic_energy": "O 62%, Co 35%", "motion": "bends CoO₄ groups"}, {"frequency_cm-1": 354, "symmetry": "A1g", "relative_intensity": null, "raman_active": true, "kinetic_energy": "O 100%", "motion": "bends CoO₄ groups"}, {"frequency_cm-1": 360, "symmetry": "A1u", "relative_intensity": null, "raman_active": false, "kinetic_energy": "O 100%"}, {"frequency_cm-1": 362, "symmetry": "Eu (⊥ c)", "relative_intensity": 4, "raman_active": false, "kinetic_energy": "O 88%"}, {"frequency_cm-1": 376, "symmetry": "B2g", "relative_intensity": null, "raman_active": true, "kinetic_energy": "O 75%, Co 22%", "motion": "bends CoO₄ groups"}, {"frequency_cm-1": 647, "symmetry": "Eg", "relative_intensity": null, "raman_active": true, "kinetic_energy": "O 78%, Co 22%", "motion": "stretches Co–O antisymmetrically"}, {"frequency_cm-1": 665, "symmetry": "Eu (⊥ c)", "relative_intensity": 100, "raman_active": false, "kinetic_energy": "O 83%, Co 17%", "motion": "stretches Co–O antisymmetrically"}, {"frequency_cm-1": 682, "symmetry": "A2u (∥ c)", "relative_intensity": 94, "raman_active": false, "kinetic_energy": "O 75%, Co 24%", "motion": "stretches Co–O antisymmetrically"}, {"frequency_cm-1": 692, "symmetry": "B2g", "relative_intensity": null, "raman_active": true, "kinetic_energy": "O 77%, Co 23%", "motion": "stretches Co–O antisymmetrically"}, {"frequency_cm-1": 709, "symmetry": "B1u", "relative_intensity": null, "raman_active": false, "kinetic_energy": "O 100%", "motion": "stretches Co–O symmetrically"}, {"frequency_cm-1": 711, "symmetry": "A1g", "relative_intensity": null, "raman_active": true, "kinetic_energy": "O 100%", "motion": "stretches Co–O symmetrically"}]}, "structure": {"cell": {"a": 6.99, "c": 11.319}, "sites": [["Ba", "4a", 0, 0, 0.25], ["Sr", "8h", 0.1769, 0.6769, 0], ["Co", "4b", 0, 0.5, 0.25], ["O", "4c", 0, 0, 0], ["O", "16l", 0.1397, 0.6397, 0.3506]], "relaxed_in": "r²SCAN+U (U = 2.3 eV on Co)", "starting_structure": "a calculated one from the Alexandria database"}, "ground_state": {"method": "r²SCAN+U", "program": "dft", "energy_above_hull_meV_per_atom": 0, "magnetic_order": "antiferromagnetic"}, "notes_on_the_results": {"notes": ["The second strongest line, at 682 cm⁻¹, is 94% as strong as the strongest, so a small error could make them change places.", "The Born charges, as means over directions and each element's atoms, are 2.54 for Ba, 2.74 for Sr, 2.31 for Co and −2.07 for O. A line's dipole needn't follow from the mean Born charges, since their principal values run from 1.96 to 3.02 for Co and from −3.20 to −1.33 for O."]}, "run_times": {"this_property": ["r²SCAN+U finite-difference Γ-point phonons with their ground state (36 atoms, 72 k-points, spin-polarised): 6.4 min on 16 vCPUs (AMD EPYC).", "r²SCAN+U single point with Berry-phase polarisation, 14 runs (36 atoms, 144 k-points, spin-polarised): 32 s to 6.1 min each on 16 vCPUs, summing to 27 min.", "HSE06 single point (36 atoms, 16 k-points, spin-polarised): 60 s on 16 vCPUs (AMD EPYC).", "HSE06 DFPT permittivity and Born charges with their ground state (36 atoms, 16 k-points, spin-polarised): 68 min on 32 vCPUs (Intel Xeon).", "Together these used 46 vCPU-hours."]}}